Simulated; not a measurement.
{"formula": "Ru2Si3", "space_group": "Pbcn", "property": "point defect", "of": {"defect": "interstitial H"}, "method": {"name": "r²SCAN supercell at one k-point, searched from several starting structures in PBEsol, corrected for its size, and set against HSE06's band edges, with the energies of the states that are stable or nearly so from a larger supercell of 160 atoms", "program": "VASP 6.6.1, with our DFT code for the band edges and the permittivity, and pydefect 0.10.1 for the correction", "known_error": "Hydrogen's levels were 0.07 eV from measured ones on average in eight semiconductors; formation energies were 0.5 eV off for Schottky and Frenkel pairs, nearly all in halides, and a like calculation of neutral oxygen vacancies was 0.8 eV off; those tests had no larger supercell."}, "notes": ["Charges from +1 to −1 were calculated, in a supercell of 80 atoms whose images lie 10.5 Å apart. There, at one mean-value k-point, away from Γ, VASP relaxed 40 defect structures with PBEsol, and then, with r²SCAN, the best at each charge that the defect held. A relaxation stops, often at its first step in the second functional, once it is predicted to gain under 4 meV more in the first or 8 meV in the second, and that gain is counted. One that runs out of steps may have up to 50 meV left. The size correction (after Kumagai and Oba) uses a static permittivity of 45 to 81 by axis.", "This method can miss carriers that trap themselves on low-spin Co in its oxides, so it may miss one on Ru here, and a shallow level may in truth be deep.", "H₂ is taken as no richer than at 1000 K and 1 bar, and all else is at 0 K.", "Only its likeliest places were calculated, so a lower one may have been missed. Only the nearest neighbours are listed, so longer bonds may be left out.", "The remaining notes are on the crystal's structure and ground state.", "In an intermetallic compound, boride, carbide or silicide of a transition metal, the gap in r²SCAN can be too wide as well as too narrow."], "caution": "The crystal's structure or ground state is in some doubt; see the notes after the results.", "values": {"host_band_gap_eV": 1.09, "stable_charges": [1, 0], "transition_levels": [{"charges": "+1/0", "above_valence_band_eV": 1.09, "below_conduction_band_eV": 0.01, "kind": "shallow donor"}], "formation_energy_with_fermi_level_at_valence_band_top_eV": {"+1": 0.64, "0": 1.73, "-1": 3.57}, "formation_energy_with_fermi_level_in_mid_gap_eV": 1.19, "growth_for_these_energies": {"favours_the_defect": "most", "chemical_potentials_from_elements_at_0_K_eV": {"H": -0.71}, "in_equilibrium_with": ["H₂ gas at 1000 K and 1 bar"]}}, "structure": {"cell": {"a": 11.084, "b": 8.946, "c": 5.536}, "sites": [["Ru", "4c", 0, 0.0399, 0.25], ["Ru", "4c", 0, 0.5761, 0.25], ["Ru", "8d", 0.2456, 0.1877, 0.2372], ["Si", "8d", 0.0739, 0.2062, 0.9428], ["Si", "8d", 0.1328, 0.3972, 0.3964], ["Si", "8d", 0.1792, 0.0631, 0.5869]], "relaxed_in": "r²SCAN", "starting_structure": "a calculated one from the Materials Project"}, "ground_state": {"method": "r²SCAN", "program": "our DFT code", "energy_above_hull_meV_per_atom": 0, "magnetic_order": "none"}, "notes_on_the_results": {"notes": ["Aligned by the mean electrostatic potential, HSE06's valence-band top lies 0.25 eV below r²SCAN's, and its conduction-band bottom 0.15 eV above r²SCAN's, whose gap is 0.69 eV with the supercell's settings. Unless it is said below, a deep level stays put while those edges move, so its depth changes by that edge's shift.", "With r²SCAN, VASP also relaxed the states that are stable or nearly so in a larger supercell, of 160 atoms whose images lie 14.2 Å apart, and corrected them likewise. That changed their energies by +0.01 eV at +1. The results include those changes, while the structures and any other state's energy are the first cell's. Counting from the valence-band top, the first cell alone gave (+1/0) shallow, under 0.01 eV from the conduction-band bottom by a hydrogen-like model.", "The level (+1/0) is shallow: no deeper state of its electron was found by a search that began in PBEsol, and a hydrogen-like model with a calculated band mass of 1.2 free-electron masses binds it by under 0.01 eV. No negative state was found to be stable in the gap (though the crossing (+1/−1) lies only 0.37 eV inside the conduction band).", "At a charge of +1, it has 2 Ru at 1.74 to 1.78 Å and 1 Si at 2.02 Å, and one Si atom has moved 0.7 Å away from it.", "At a charge of −1 it or the atoms near it can rearrange, but the best such structure that was found misses being stable by 0.75 eV where it comes nearest: it has 2 Ru at 1.79 to 1.83 Å and 2 Si at 2.05 to 2.09 Å.", "The remaining notes are on the crystal's structure and ground state.", "Learned potentials relaxed some other structures of this formula and put them higher, and DFT didn't calculate them, so one may still be lower."]}, "run_times": {"this_property": ["Our DFT code, r²SCAN single point (40 atoms, 16 k-points): 28 s on 4 vCPUs (AMD EPYC).", "Our DFT code, HSE06 single point with band energies (40 atoms, 45 k-points, bands at 4 k-points): 5.8 min on 32 vCPUs (AMD EPYC).", "Our DFT code, r²SCAN single point with band energies (40 atoms, 32 k-points, bands at 4 k-points): 14 s on 16 vCPUs (AMD EPYC).", "Our DFT code, r²SCAN DFPT Γ-point phonons, permittivity and Born charges with their ground state (40 atoms, 90 k-points, further k-points of its own for the field's response): 9.1 min on 16 vCPUs (AMD EPYC).", "pydefect, finite-size charge corrections, 41 runs: 2 to 3 s each on 4 vCPUs, summing to 91 s.", "Its runs, timed or not, include those on the perfect crystal, and any on an element, but not those behind its hull of competing phases."]}}